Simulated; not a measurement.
{"formula": "Ba2MnZn2As2O2", "space_group": "I4/mmm", "property": "surface energy and work function", "of": {"face": "(1 0 1)", "termination": "half a plane of MnO, with As at 0.72 Å beneath it as cut"}, "method": {"name": "r²SCAN on a slab", "program": "dft", "known_error": "In our r²SCAN tests on four faces of Fe and Ni, work functions were 0.25 to 1.0 eV too low, and Fe's mean surface energy matched measurement; other magnets' are untested."}, "notes": ["Those differ slightly, which adds to the error of any difference between the runs, and can by itself fail a check.", "The slab was started in the crystal's magnetic order, and no other was tried at the face.", "The surface stress is rough: in our test on one face of a metal, it went from 0.8 to 1.9 N/m with the mesh and the thickness.", "The moments are sizes, for each element's outermost atoms, however deep those lie. Each is within a sphere whose radius is about 0.4 of its atom's shortest bond, so a change in that bond at the face changes the value by that alone.", "The cut leaves half of one plane on each side, and a face that ends in a whole plane can have very different values.", "The slab is bare and stoichiometric. A learned potential (PET-OMat) chose its cut and starting positions, from which r²SCAN relaxed it. A reconstruction may have been missed, and no other thickness was tried.", "The remaining notes are on the crystal's structure and ground state.", "r²SCAN can give a metal moments that are too large, or that the real one lacks, and can choose the wrong order."], "caution": "The crystal's structure or ground state is in some doubt; see the notes after the results.", "values": {"surface_energy_J_per_m2": 0.8, "work_function_eV": 2.79, "tensile_surface_stress_averaged_over_directions_N_per_m": 1.0, "outer_atoms_move_out_from_slab_middle_A": {"Mn": -0.25, "O": -0.22}, "moment_within_spheres_of_topmost_atoms_μB": {"Mn": 4.02}, "their_moment_within_spheres_in_the_crystal_μB": {"Mn": 3.99}}, "structure": {"cell": {"a": 4.223, "c": 19.507}, "sites": [["Ba", "4e", 0, 0, 0.4089], ["Mn", "2a", 0, 0, 0], ["Zn", "4d", 0, 0.5, 0.25], ["As", "4e", 0, 0, 0.1751], ["O", "4c", 0, 0.5, 0]], "relaxed_in": "r²SCAN", "starting_structure": "a calculated one from the Materials Project", "slab": {"atoms": 54, "thickness_A": 12.4, "surface_cell": {"a": 4.22, "b": 19.96, "gamma": 90.0}}}, "ground_state": {"method": "r²SCAN", "program": "dft", "energy_above_hull_meV_per_atom": 6, "magnetic_order": "antiferromagnetic", "kind_of_order_is_decided_in_this_method": false}, "notes_on_the_results": {"notes": ["The cut breaks 9.5 Ba–As (3.41 Å), 4.7 Ba–O (2.76 Å), 4.7 Zn–As (2.57 Å), 4.7 Zn–Zn (2.99 Å) and 2.4 Mn–O (2.11 Å) bonds per nm², besides 2.4 Mn–As (3.41 Å) contacts, for the two new faces together.", "Another cut of this face gives 0.8 J/m², as the mean of its two sides.", "The remaining notes are on the crystal's structure and ground state.", "The magnetic order is undecided, since the lowest states are too close to rank with confidence."]}, "run_times": {"this_property": ["The learned potential PET-OMat, first guess at the structure, which DFT may not use (18 atoms): 9 s on 4 vCPUs (AMD EPYC).", "The learned potential PET-OMat, screening and relaxations of candidate slabs, 4 runs: from 31 s (at most 96 atoms, 1 face) to 4.6 min (at most 96 atoms, 12 faces) on 16 vCPUs, summing to 7.1 min.", "r²SCAN relaxation in a fixed cell, 4 runs (54 atoms, 18 k-points, spin-polarised, cell with vacuum): from 3.3 min to 7.2 min (both of those: 5 steps) on 16 vCPUs (AMD EPYC), summing to 21 min.", "r²SCAN single point, 7 runs (spin-polarised): from 53 s (18 atoms, 624 k-points) to 6.2 min (54 atoms, 39 k-points, cell with vacuum) on 16 vCPUs (AMD EPYC), summing to 24 min.", "r²SCAN relaxation in a fixed cell (36 atoms, 49 k-points, spin-polarised, cell with vacuum, 5 steps): 11 min on 16 vCPUs (AMD EPYC).", "r²SCAN single point (36 atoms, 100 k-points, spin-polarised, cell with vacuum): 10 min on 16 vCPUs (AMD EPYC).", "Together these used 20 vCPU-hours.", "These runs were for 5 cuts of its faces together."]}}